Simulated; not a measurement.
{"formula": "Ca2Pd3O8", "space_group": "C2/m", "property": "band gap under pressure", "method": {"name": "r²SCAN, from cells of slightly less and more volume with the shape and atoms relaxed, at 0 K", "program": "dft", "known_error": "In our tests of r²SCAN on nine mostly stiff crystals without moments, the gap's dE/d ln V was on average 1.0 eV from the measured one and its dE/dP 7 meV per GPa, though a soft crystal's error per GPa can be many times that."}, "notes": ["The remaining notes are on the crystal's structure and ground state.", "In our tests on compounds of Rh, Ir, Pd, Pt or Au with oxygen or a halogen, the gap in r²SCAN was typically 30 to 50% narrower than HSE06's, which may itself be too wide."], "caution": "Some of these results are doubtful; see the notes after them.", "values": {"gap_slope_with_pressure_meV_per_GPa": null, "gap_slope_with_log_volume_eV": null, "least_direct_gap_slope_with_log_volume_eV": -1.05, "hydrostatic_bulk_modulus_GPa": 127}, "structure": {"cell": {"a": 11.07, "b": 6.129, "c": 5.191, "beta": 109.93}, "sites": [["Ca", "4i", 0.2791, 0, 0.8422], ["Pd", "2a", 0, 0, 0], ["Pd", "4h", 0, 0.2538, 0.5], ["O", "4i", 0.099, 0, 0.4069], ["O", "4i", 0.3964, 0, 0.5549], ["O", "8j", 0.1078, 0.2234, 0.8958]], "relaxed_in": "r²SCAN", "starting_structure": "a calculated one from the Open Quantum Materials Database"}, "ground_state": {"method": "r²SCAN", "program": "dft", "energy_above_hull_meV_per_atom": 5, "band_gap_eV": 1.43, "magnetic_order": "none"}, "notes_on_the_results": {"notes": ["With 2% less and more volume (steps of 0.02 in ln V), and the shape and atoms relaxed, the pressure changes by +2.67 and −2.43 GPa, which is a bulk modulus of 127 GPa. Each 1% of volume changes a by 0.43%, b by 0.29% and c by 0.26%, and the angles too.", "The r²SCAN gap changes by +29 meV when squeezed and by −38 meV when stretched. Those make no single slope. The squeezed side alone gives a dE/d ln V of −1.43 eV and the stretched side −1.92, and neither counts as a result.", "The least direct gap changes by +21 meV when squeezed and by −22 meV when stretched, so its dE/d ln V is −1.05 eV and its dE/dP is 8.3 meV per GPa.", "The remaining notes are on the crystal's structure and ground state.", "The crystal lies 5 meV per atom above another structure of this formula, one built by analogy with a form of Ca₂Pt₃O₈, in space group R-3m."]}, "run_times": {"this_property": ["r²SCAN relaxation in a fixed cell, 7 runs (13 atoms, 216 k-points): from 10 s (2 steps) to 20 s (4 steps) on 16 vCPUs (AMD EPYC), summing to 1.7 min.", "r²SCAN single point with band energies, 3 runs (13 atoms, 60 k-points): from 16 s (bands at 69 k-points) to 18 s (bands at 81 k-points) on 4 vCPUs (AMD EPYC), summing to 51 s.", "Together these used 31 vCPU-minutes."]}}